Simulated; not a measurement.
{"reaction": "GaH2(OtBu) → GaH2 + OtBu", "what": "Loss of OtBu from (tert-butoxo)dihydridogallium as a radical, in the gas", "ligands": {"OtBu": "tert-butoxo"}, "about": "Each species is calculated as one uncharged molecule in vacuum, in its lowest form found, whatever its form in a real solid, liquid or vapour. Molecules are chosen to fill series, and some have never been made.", "series": ["Loss of OtBu from MH2(OtBu) as a radical, in the gas", "Loss of X from GaH2X as a radical, in the gas", "Loss of OtBu from Ga(OtBu)Z2 as a radical, in the gas"], "method": {"program": "The DFT code, in Gaussian basis sets, with all electrons and scalar relativity (X2C).", "structures": "Shapes, conformers and spins were searched with the learned potential OrbMol-v2. The lowest few of each spin were then relaxed in PBE0-D3(BJ), which also gave the harmonic vibrations. That used x2c-TZVPPall on C and H, and the energies' basis on other atoms.", "energies": "Single points on those structures, each with a search for lower electronic states, in x2c-TZVPPall (quadruple zeta from K on) with added diffuse functions, and with no counterpoise correction. Open shells are unrestricted, and so is a singlet where that lowers it. Each species has the spin that is lowest in ωB97M-V, which is the main method. ωB97M(2) is a double hybrid.", "CCSD(T)": "On restricted Hartree–Fock orbitals, in x2c-TZVPPall, plus MP2's change on going to x2c-QZVPPall with added diffuse functions. Hf to Hg instead have cc-pwCVTZ-PP and cc-pwCVQZ-PP, with core potentials. The valence is correlated, with any shells just under it, and the rest is frozen. It isn't extrapolated to a complete basis.", "thermal_terms": "An ideal gas at 1 bar, of rigid rotors with PBE0-D3(BJ)'s unscaled harmonic vibrations. The entropy of modes under about 100 cm⁻¹ is damped by Grimme's formula. Only one conformer counts, so entropies and free energies of floppy molecules are rough. All the methods share these terms, and the spin–orbit shift.", "charges_and_bond_orders": "Intrinsic charges and spin populations come from the DFT code's own form of intrinsic atomic orbitals, and bond orders are Wiberg–Mayer indices in similar orbitals.", "spin_orbit_coupling": "Only degenerate radicals' first-order lowering is counted, from their PBE0 orbitals, or for a free atom from the DFT code's built-in PBE atom."}, "check_against_measurements": "This reaction counts as unchecked, as the check had too few cases like it. On 36 measured main-group bond enthalpies (nearly all to H, halogens or alkyls, and none of them to Ga or In), ωB97M-V is off by a mean of 10 kJ/mol (3.1%), and passes the marks that were set beforehand.", "check_of_the_search": "Of 139 random reactions that were searched again, with 2.5 times the effort and other random starts, 0 of 263 species and 2 of 32 saddles came out over 4 kJ/mol lower. The largest fall in a barrier was 41 kJ/mol (13%). The reaction enthalpies moved by a mean of 0.1 kJ/mol (0.04%). That leaves out 1 whose repeat hadn't ended.", "products_less_reactants": {"enthalpy_at_298_K_kJ_per_mol": {"ωB97M-V": 393.6, "PBE0-D3(BJ)": 378.8, "r²SCAN-D4": 377.5, "ωB97M(2)": 406.0, "CCSD(T)": 410.6}, "agreement": "The 5 values agree on its sign. They span 33 kJ/mol, or 8% of ωB97M-V's.", "its_parts_kJ_per_mol": {"ωB97M-V electronic energy": 407.9, "spin–orbit shift": -0.8, "PBE0-D3(BJ) zero-point energy": -17.9, "heating to 298 K": 4.4}, "PBE0-D3(BJ)_entropy_at_298_K_J_per_mol_K": 168, "ωB97M-V_Gibbs_energy_at_1_bar_kJ_per_mol": {"298 K": 343, "500 K": 309, "700 K": 274}, "D3(BJ)_dispersion's_part_of_PBE0's_value_kJ_per_mol": 8.7}, "the_broken_bond_in_PBE0-D3(BJ)": {"ligand": "OtBu", "distances_Å": {"Ga–O": 1.776}, "bond_order": 0.91, "relaxed_force_constant_N_per_m": 367, "ligand's_intrinsic_charge_e": -0.4, "ligand's_Bader_charge_e": -0.64, "electronic_energy_to_part_the_unrelaxed_fragments_kJ_per_mol": 401, "their_relaxation_afterwards_kJ_per_mol": {"the rest": -3, "the ligand": -5}}, "ceilings_on_the_rate": {"method": "A rough ceiling, as no path was searched: the equilibrium constant, times the rate at which the two products would rejoin if every collision of hard spheres 5 Å across did so, and at most kT/h. A barrier to rejoining, a change of spin or the need to line up makes the real rate lower, perhaps by powers of ten. It's the forward rate alone, in the high-pressure limit, so a small molecule at a reactor's pressure can be far slower, and a surface far faster. The rates aren't checked against measurements, and an error of 10 kJ/mol changes one 8-fold at 300 °C. The methods share their entropies, whose error can be tenfold too, and isn't in the spread.", "200 °C": {"log10_of_the_rate_per_s": {"ωB97M-V": -24.8, "PBE0-D3(BJ)": -23.1, "r²SCAN-D4": -23.0, "ωB97M(2)": -26.1, "CCSD(T)": -26.6}, "spread_across_methods_in_powers_of_ten": 3.7, "in_ωB97M-V": {"set_by": "the products' parting", "ΔH_kJ_per_mol": 393, "log10_of_the_prefactor_of_exp(−ΔH/RT)_per_s": 18.6}}, "300 °C": {"log10_of_the_rate_per_s": {"ωB97M-V": -17.2, "PBE0-D3(BJ)": -15.9, "r²SCAN-D4": -15.7, "ωB97M(2)": -18.3, "CCSD(T)": -18.8}, "spread_across_methods_in_powers_of_ten": 3.0, "in_ωB97M-V": {"set_by": "the products' parting", "ΔH_kJ_per_mol": 392, "log10_of_the_prefactor_of_exp(−ΔH/RT)_per_s": 18.5}}, "400 °C": {"log10_of_the_rate_per_s": {"ωB97M-V": -11.9, "PBE0-D3(BJ)": -10.8, "r²SCAN-D4": -10.7, "ωB97M(2)": -12.9, "CCSD(T)": -13.2}, "spread_across_methods_in_powers_of_ten": 2.6, "in_ωB97M-V": {"set_by": "the products' parting", "ΔH_kJ_per_mol": 391, "log10_of_the_prefactor_of_exp(−ΔH/RT)_per_s": 18.4}}}, "species": [{"species": "GaH2(OtBu)", "name": "(tert-butoxo)dihydridogallium", "formula": "C4H11GaO", "spin": "singlet", "starts_relaxed": {"by the learned potential": 32, "by DFT, until clearly higher": 2}, "in_PBE0-D3(BJ)": {"bonds_to_the_centre": [{"ligand": "H", "count": 2, "distances_Å": {"Ga–H": 1.541}, "bond_order": 0.94, "relaxed_force_constant_N_per_m": 240, "ligand's_intrinsic_charge_e": -0.14}, {"ligand": "OtBu", "count": 1, "distances_Å": {"Ga–O": 1.776}, "bond_order": 0.91, "relaxed_force_constant_N_per_m": 367, "ligand's_intrinsic_charge_e": -0.4}], "angles_degrees": {"H–Ga–H": [128], "H–Ga–O": [112, 120]}, "centre's_charge_e": {"intrinsic": 0.72, "Bader": 1.39}, "dipole_moment_D": 1.12, "highest_filled_level_eV": -7.75, "orbital_gap_eV": 6.57, "zero_point_energy_kJ_per_mol": 365.4, "entropy_at_298_K_J_per_mol_K": 379, "strongest_harmonic_infrared_bands_[cm⁻¹,km/mol]": [[733, 181], [1008, 123], [1225, 122], [1995, 127], [2035, 142]], "atoms_Å": "Ga 0.000 0.000 0.000; H -1.108 0.120 1.065; H -0.151 -0.101 -1.538; C 2.925 -1.421 -0.736; C 2.859 -0.110 0.039; C 3.020 1.074 -0.905; C 3.940 -0.079 1.109; O 1.620 -0.016 0.729; H 3.893 -1.541 -1.226; H 2.775 -2.264 -0.059; H 2.152 -1.452 -1.509; H 2.248 1.059 -1.679; H 3.992 1.053 -1.403; H 2.939 2.010 -0.349; H 4.935 -0.148 0.664; H 3.875 0.849 1.679; H 3.808 -0.914 1.799"}}, {"species": "GaH2", "name": "gallium dihydride", "formula": "H2Ga", "spin": "doublet", "⟨S²⟩_in_ωB97M-V": 0.752, "starts_relaxed": {"by the learned potential": 8, "by DFT, until clearly higher": 3}, "in_PBE0-D3(BJ)": {"bonds_to_the_centre": [{"ligand": "H", "count": 2, "distances_Å": {"Ga–H": 1.58}, "bond_order": 0.95, "relaxed_force_constant_N_per_m": 196, "ligand's_intrinsic_charge_e": -0.14}], "angles_degrees": {"H–Ga–H": [121]}, "centre's_charge_e": {"intrinsic": 0.29, "Bader": 0.75}, "centre's_intrinsic_spin_population": 0.84, "dipole_moment_D": 0.19, "highest_filled_level_eV": -5.59, "orbital_gap_eV": 3.2, "zero_point_energy_kJ_per_mol": 26.4, "entropy_at_298_K_J_per_mol_K": 225, "strongest_harmonic_infrared_bands_[cm⁻¹,km/mol]": [[737, 116], [1803, 93], [1872, 370]], "atoms_Å": "Ga 0.000 0.000 0.000; H -1.482 -0.367 0.408; H 0.833 -0.936 -0.963"}}, {"species": "OtBu", "name": "tert-butoxyl radical", "formula": "C4H9O", "smiles": "CC(C)(C)[O]", "spin": "doublet", "⟨S²⟩_in_ωB97M-V": 0.754}], "run_times": ["search over shapes, conformers and spins, with the learned potential OrbMol-v2, 3 runs (3 to 17 atoms): 17 to 127 s each on 4 vCPUs (AMD EPYC, Intel Xeon).", "PBE0-D3(BJ) relaxations and vibrations, in the DFT code (17 atoms): 117 s on 8 vCPUs (AMD EPYC).", "single points in four functionals, with PBE0's charges and bond orders, in the DFT code (17 atoms): 85 s on 8 vCPUs (AMD EPYC).", "PBE0-D3(BJ) relaxations and vibrations, in the DFT code, 2 runs (3 to 14 atoms): 50 to 53 s each on 4 vCPUs (AMD EPYC).", "single points in four functionals, with PBE0's charges and bond orders, in the DFT code, 2 runs (3 to 14 atoms): 19 to 85 s each on 4 vCPUs (AMD EPYC).", "CCSD(T) in a triple-zeta basis, and MP2 in a quadruple-zeta one, in the DFT code, 2 runs (14 to 17 atoms): 124 to 158 s each on 16 vCPUs (AMD EPYC).", "CCSD(T) in a triple-zeta basis, and MP2 in a quadruple-zeta one, in the DFT code (3 atoms): 11 s on 4 vCPUs (AMD EPYC).", "PBE0-D3(BJ) single points of the two unrelaxed fragments, in the DFT code (14 atoms): 13 s on 4 vCPUs (AMD EPYC)."]}